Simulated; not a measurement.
{"formula": "InP", "space_group": "F-43m", "property": "a dopant's or impurity's charge states, levels and formation energy", "of": {"defect": "B on P's site"}, "series": ["Guests on P's site in InP (F-43m)", "B on P's site in different crystals"], "results": {"r²SCAN+rVV10": {"method": {"name": "r²SCAN+rVV10 supercell at one k-point, searched from several starting structures in PBEsol, corrected for its size, and set against HSE06's band edges, with the energies of the states that are stable or nearly so from a larger supercell of 128 atoms at four k-points", "program": "VASP 6.6.1 for the supercells and the alignment of the band edges, and our DFT code for the host's permittivities, gap in HSE06 and competing phases, with our own scripts for the search, the relaxations and the size correction", "known_error": "As it's run here, against 16 measured levels of s and p elements on a site (12 in Si or Ge), this method was 0.09 eV off on average, or 7% of the gap (34% at worst), where guessing mid-gap is 31% off. That passed our mark. It gave no value for 2 more. The tests of the method as it's run here weren't blind: the calculation, and our rules for which values count, were refined after results on those cases had been seen, though nothing was fitted to them. Formation energies were checked only for 8 interstitial 3d metals in Si, and were 0.43 eV (16%) from measured ones on average, and mostly too low.", "formation_energies": "They are VASP's, all lowered by 0.01 eV, which is our DFT code's difference from it on single points at a charge of −2, each with its own elements. That is because VASP's PAW files here are lighter."}, "values": {"host_band_gap_in_HSE06_eV": 1.42, "stable_charges": [0, -1, -2], "further_charges_may_be_stable": true, "transition_levels": [{"charges": "0/-1", "above_valence_band_eV": 0.11, "below_conduction_band_eV": 1.31, "kind": "probably a shallow acceptor"}, {"charges": "-1/-2", "above_valence_band_eV": 0.67, "below_conduction_band_eV": 0.74}], "formation_energy_with_fermi_level_at_valence_band_top_eV": {"0": 3.59, "-1": 3.7, "-2": 4.37}, "formation_energy_with_fermi_level_in_mid_gap_eV": 2.95, "growth_for_these_energies": {"favours_the_defect": "most", "chemical_potentials_from_elements_at_0_K_eV": {"B": -0.28, "P": -0.71}, "in_equilibrium_with": ["elemental In", "solid BP from the Materials Project"]}, "unpaired_electrons": {"0": null, "-1": 1, "-2": 0}, "capture_of_a_carrier": {"check_of_the_relaxation_energy": {"method": "r²SCAN+rVV10 in VASP, on its own structures, corrected for each cell's size", "in_the_first_supercell_at_one_k_point_eV": 0.16, "in_128_atoms_with_four_k_points_eV": 0.16}, "charge_before": -1, "captures": "electron", "zero_phonon_line_eV": 0.75, "relaxation_energy_eV": 0.16, "mean_phonon_energy_meV": 34, "huang_rhys_factor": 4.8, "classical_barrier_to_nonradiative_capture_eV": 0.52, "emission_peak_if_radiative_eV": 0.58, "emission_width_at_300_K_eV": 0.23}}, "bader_charges": {"method": "Bader's partition of r²SCAN+rVV10's density in our DFT code, on VASP's structures and spins, in units of e. They are usually much smaller than formal charges.", "by_the_cell's_charge": {"0": {"guest": -0.74, "atom_that_it_replaces": -0.97, "nearest_neighbours": [{"element": "In", "count": 4, "mean_charge": 0.87, "in_the_perfect_crystal": 0.97}]}, "−1": {"guest": -0.77, "atom_that_it_replaces": -0.97, "nearest_neighbours": [{"element": "In", "count": 4, "mean_charge": 0.84, "in_the_perfect_crystal": 0.97}]}, "−2": {"guest": -0.8, "atom_that_it_replaces": -0.97, "nearest_neighbours": [{"element": "In", "count": 4, "mean_charge": 0.82, "in_the_perfect_crystal": 0.97}]}}}, "second_code": {"method": "Our DFT code repeated the stable states in r²SCAN+rVV10 as single points on VASP's structures and spins, with its own PAW files and its own energies of the elements. It then searched each for a lower electronic state, with the spin free and the atoms held. The structures, the band edges, any change in a larger supercell and any hydrogen-like estimate are taken from the first calculation, so those aren't checked.", "levels_above_valence_band": {"(0/−1)": {"VASP_eV": 0.11, "dft_eV": 0.1, "difference_as_percent_of_the_gap": -0.5}, "(−1/−2)": {"VASP_eV": 0.67, "dft_eV": 0.65, "difference_as_percent_of_the_gap": -1.4}}, "formation_energy_from_the_elements_in_mid_gap": {"VASP_eV": 3.39, "dft_eV": 3.38, "difference_as_percent": -0.3}, "search_by_charge": {"0": "It found no state more than 0.05 eV lower.", "−1": "It found no state more than 0.05 eV lower.", "−2": "It found no state more than 0.05 eV lower."}}, "g0w0": {"method": "Our DFT code ran G₀W₀ from r²SCAN, without spin–orbit coupling, on the host's own cell, with a k-mesh of 4×4×4, and on the defect's closed shells, with the supercell's 54 sites and one k-point. A closed shell's quasiparticle gives the level with the atoms held, and our own code corrects that for the cell's size, taking its charge as a point. VASP's energy of the relaxation that follows is added where an electron leaves, and subtracted where one arrives. A level that takes several electrons at once is the mean of its steps. These levels weren't converged in the cell's size or checked against measurements, and a d or f level can depend strongly on the functional from which G₀W₀ starts.", "host's_gap_eV": 1.41, "levels": {"(−1/−2)": {"r²SCAN+rVV10's_level_as_percent_of_HSE06's_gap": 47, "G₀W₀'s_level_above_its_valence_band_eV": 0.63, "as_percent_of_its_gap": 44, "steps": [{"from_charge": -2, "to_charge": -1, "G₀W₀'s_level_with_the_atoms_held_eV": 0.68, "r²SCAN+rVV10's_relaxation_energy_eV": 0.14, "change_in_a_larger_supercell_eV": -0.19}]}}}}, "HSE06": {"method": {"name": "HSE06 supercell at one k-point, with the atoms relaxed from where r²SCAN+rVV10 left them after a search in PBEsol, and corrected for its size, with r²SCAN+rVV10's changes of energy in a larger supercell of 128 atoms at four k-points", "program": "Our DFT code, after the semilocal runs in VASP 6.6.1, with our own scripts for the search, the relaxations and the size correction", "known_error": "As it's run here, against 18 measured levels of s and p elements on a site (13 in Si or Ge), this method was 0.08 eV off on average, or 9% of the gap (36% at worst), and mostly too high, where guessing mid-gap is 32% off. That passed our mark. The tests of the method as it's run here weren't blind: the calculation, and our rules for which values count, were refined after results on those cases had been seen, though nothing was fitted to them."}, "values": {"host_band_gap_eV": 1.42, "stable_charges": [0, -1, -2], "further_charges_may_be_stable": true, "transition_levels": [{"charges": "0/-1", "above_valence_band_eV": 0.31, "below_conduction_band_eV": 1.1}, {"charges": "-1/-2", "above_valence_band_eV": 0.58, "below_conduction_band_eV": 0.84}]}}, "DD-RSH-CAM": {"method": {"name": "DD-RSH-CAM supercell at one k-point, with the atoms relaxed from where r²SCAN+rVV10 left them after a search in PBEsol, and corrected for its size, with r²SCAN+rVV10's changes of energy in a larger supercell of 128 atoms at four k-points", "program": "Our DFT code, after the semilocal runs in VASP 6.6.1, with our own scripts for the search, the relaxations and the size correction", "known_error": "As it's run here, against 16 measured levels of s and p elements on a site (13 in Si or Ge), this method was 0.10 eV off on average, or 10% of the gap (42% at worst), and mostly too high, where guessing mid-gap is 31% off. That passed our mark. It gave no value for 2 more. The tests of the method as it's run here weren't blind: the calculation, and our rules for which values count, were refined after results on those cases had been seen, though nothing was fitted to them."}, "values": {"host_band_gap_eV": 1.45, "stable_charges": [0, -1, -2], "further_charges_may_be_stable": true, "transition_levels": [{"charges": "0/-1", "above_valence_band_eV": 0.4, "below_conduction_band_eV": 1.05}, {"charges": "-1/-2", "above_valence_band_eV": 0.67, "below_conduction_band_eV": 0.79}]}}}, "formation_energy_from_the_elements_in_mid_gap": {"about": "The guest comes from its element at 0 K, and any atom that it replaces returns to its own, so no compound limits their chemical potentials. The Fermi level is in the middle of HSE06's gap, and each method has its own lowest charge there. The elements have r²SCAN's structures and magnetic orders in each method, but for weak moments and moves worth under 0.05 eV, and any change that r²SCAN found in a larger supercell is added in each. Unless it's noted otherwise, the r²SCAN and rev-vdW-DF2 values are VASP's, shifted by our DFT code's difference from it on single points in r²SCAN. The HSE06 value comes from the same code and supercells as its levels, with no dispersion forces. The rev-vdW-DF2 value comes from single points in VASP on r²SCAN's structures and spins, at each charge within 0.5 eV of the lowest in r²SCAN. HSE06's and rev-vdW-DF2's formation energies haven't been checked against measurements.", "r²SCAN+rVV10": {"program": "VASP, shifted towards our DFT code", "charge": -2, "energy_eV": 3.38}, "HSE06": {"program": "our DFT code", "charge": -2, "energy_eV": 3.54, "by_charge_with_fermi_level_at_valence_band_top_eV": {"0": 4.06, "−1": 4.37, "−2": 4.95}}, "rev-vdW-DF2": {"program": "VASP, shifted towards our DFT code", "charge": -2, "energy_eV": 2.91}, "agreement": {"on_the_sign": "they agree", "spread_eV": 0.63, "spread_as_percent_of_the_mean_size": 19}}, "explaining_quantities": {"about": "These are for the first supercell, and the charges that came out stable, except those whose energy is only an estimate. Each functional relaxes from the last one's structure, and stops once it's predicted to gain under 8 meV more (16 in r²SCAN, after its first step), so distances may be a few hundredths of an Å off its own minimum, or still the last one's. One k-point can split bonds that should be equal, by as much as 6% for a soft centre in a narrow gap, and so a splitting of that size doesn't show a real distortion. A guest's move off its site may be false too. Orbitals are Kohn–Sham ones at the supercell's one k-point, which misses the band edges, and count from that functional's own valence-band top with no correction for the cell's charge, so they aren't transition levels. The nearest atoms needn't all be bonded.", "host_band_edges_on_r²SCAN+rVV10's_structure_with_the_mean_potentials_aligned": {"r²SCAN+rVV10": {"valence_band_top_eV": 0.0, "conduction_band_bottom_eV": 1.07}, "HSE06": {"valence_band_top_eV": -0.24, "conduction_band_bottom_eV": 1.18}}, "host_static_permittivity_in_r²SCAN_principal_values": [12.5, 12.5, 12.5], "r²SCAN+rVV10": {"moments_and_shares": "within VASP's atomic spheres", "nearest_atoms_of_the_replaced_atom_Å": {"In": [2.55, 2.55, 2.55, 2.55]}, "by_charge": {"0": {"is_settled": false, "nearest_atoms_Å": {"In": [2.28, 2.31, 2.34, 2.35]}, "guest_off_its_site_Å": 0.02, "largest_move_of_a_host_atom_Å": 0.27, "the_cell's_moment_μB": 2, "moment_on_the_guest_μB": 0.3, "highest_filled_orbital": {"eV": 0.0, "percent_on_the_guest": 6}, "lowest_empty_orbital": {"eV": 0.16, "percent_on_the_guest": 19}}, "-1": {"nearest_atoms_Å": {"In": [2.25, 2.25, 2.3, 2.3]}, "guest_off_its_site_Å": 0.02, "largest_move_of_a_host_atom_Å": 0.28, "the_cell's_moment_μB": 1, "moment_on_the_guest_μB": 0.15, "highest_filled_orbital": {"eV": 0.05, "percent_on_the_guest": 8}, "lowest_empty_orbital": {"eV": 0.41, "percent_on_the_guest": 16}}, "-2": {"no_atom_moved_in_this_functional": true, "nearest_atoms_Å": {"In": [2.24, 2.24, 2.24, 2.24]}, "guest_off_its_site_Å": 0.03, "largest_move_of_a_host_atom_Å": 0.33, "the_cell's_moment_μB": 0, "highest_filled_orbital": {"eV": 0.23, "percent_on_the_guest": 13}, "lowest_empty_orbital": {"eV": 2.21, "percent_on_the_guest": 0}}}}, "HSE06": {"moments_and_shares": "Hirshfeld's and Voronoi's, in our DFT code", "nearest_atoms_of_the_replaced_atom_Å": {"In": [2.55, 2.55, 2.55, 2.55]}, "by_charge": {"0": {"nearest_atoms_Å": {"In": [2.26, 2.26, 2.39, 2.39]}, "guest_off_its_site_Å": 0.09, "largest_move_of_a_host_atom_Å": 0.27, "the_cell's_moment_μB": 0, "highest_filled_orbital": {"eV": -0.3, "percent_on_the_guest": 16}, "lowest_empty_orbital": {"eV": 0.43, "percent_on_the_guest": 22}}, "-1": {"nearest_atoms_Å": {"In": [2.26, 2.26, 2.32, 2.32]}, "guest_off_its_site_Å": 0.04, "largest_move_of_a_host_atom_Å": 0.27, "the_cell's_moment_μB": 1, "moment_on_the_guest_μB": 0.26, "highest_filled_orbital": {"eV": 0.0, "percent_on_the_guest": 9}, "lowest_empty_orbital": {"eV": 0.72, "percent_on_the_guest": 25}}, "-2": {"nearest_atoms_Å": {"In": [2.24, 2.24, 2.25, 2.25]}, "guest_off_its_site_Å": 0.03, "largest_move_of_a_host_atom_Å": 0.32, "the_cell's_moment_μB": 0, "highest_filled_orbital": {"eV": 0.19, "percent_on_the_guest": 16}, "lowest_empty_orbital": {"eV": 2.65, "percent_on_the_guest": 0}}}}, "DD-RSH-CAM": {"moments_and_shares": "Hirshfeld's and Voronoi's, in our DFT code", "nearest_atoms_of_the_replaced_atom_Å": {"In": [2.55, 2.55, 2.55, 2.55]}, "by_charge": {"0": {"nearest_atoms_Å": {"In": [2.27, 2.27, 2.39, 2.39]}, "guest_off_its_site_Å": 0.09, "largest_move_of_a_host_atom_Å": 0.27, "the_cell's_moment_μB": 0, "highest_filled_orbital": {"eV": -0.28, "percent_on_the_guest": 17}, "lowest_empty_orbital": {"eV": 0.59, "percent_on_the_guest": 22}}, "-1": {"nearest_atoms_Å": {"In": [2.26, 2.26, 2.32, 2.32]}, "guest_off_its_site_Å": 0.03, "largest_move_of_a_host_atom_Å": 0.27, "the_cell's_moment_μB": 1, "moment_on_the_guest_μB": 0.26, "highest_filled_orbital": {"eV": 0.01, "percent_on_the_guest": 9}, "lowest_empty_orbital": {"eV": 0.86, "percent_on_the_guest": 25}}, "-2": {"nearest_atoms_Å": {"In": [2.24, 2.24, 2.25, 2.25]}, "guest_off_its_site_Å": 0.03, "largest_move_of_a_host_atom_Å": 0.32, "the_cell's_moment_μB": 0, "highest_filled_orbital": {"eV": 0.21, "percent_on_the_guest": 17}, "lowest_empty_orbital": {"eV": 2.75, "percent_on_the_guest": 0}}}}}, "structure": {"host": {"relaxed_in": "r²SCAN+rVV10", "relaxed_by": "our DFT code", "cell": {"a": 5.886}, "sites": [["In", "4a", 0, 0, 0], ["P", "4c", 0.25, 0.25, 0.25]], "starting_structure": "a measured one from the Crystallography Open Database"}, "defect_in_r²SCAN+rVV10": {"supercell_vectors_Å": [[-8.829, 0.0, 8.829], [0.0, 8.829, 8.829], [-8.829, 8.829, 0.0]], "the_16_nearest_atoms_from_the_guest_by_charge_Å": {"0, not settled": [["In", 1.35, -1.24, 1.36], ["In", -1.38, -1.23, -1.39], ["In", -1.39, 1.32, 1.35], ["In", 1.35, 1.32, -1.39], ["P", 0.02, -2.89, 2.91], ["P", 2.91, -2.89, 0.02], ["P", -2.92, -2.88, -0.03], ["P", -0.03, -2.88, -2.93], ["P", 2.9, 2.91, -0.04], ["P", -0.03, 2.91, 2.9], ["P", -2.93, 2.91, 0.01], ["P", 0.02, 2.91, -2.93], ["P", 2.94, 0.01, 2.94], ["P", -2.95, -0.01, 2.93], ["P", 2.94, 0.0, -2.95], ["P", -2.96, 0.01, -2.96]], "-1": [["In", -1.3, -1.3, -1.31], ["In", 1.3, -1.29, 1.31], ["In", -1.28, 1.4, 1.3], ["In", 1.29, 1.4, -1.29], ["P", -2.9, 0.04, 2.9], ["P", 2.9, 0.04, -2.9], ["P", -2.91, -0.03, -2.91], ["P", 2.92, -2.9, 0.02], ["P", -2.92, -2.91, -0.02], ["P", 2.91, -0.02, 2.91], ["P", 0.02, -2.91, 2.92], ["P", -0.01, -2.91, -2.92], ["P", -2.92, 2.95, 0.02], ["P", 0.02, 2.95, -2.92], ["P", 2.93, 2.95, -0.01], ["P", -0.01, 2.95, 2.93]], "-2": [["In", -1.3, 1.26, 1.31], ["In", 1.32, 1.25, -1.3], ["In", -1.28, -1.33, -1.28], ["In", 1.28, -1.32, 1.28], ["P", 0.06, 2.88, -2.9], ["P", -2.91, 2.88, 0.06], ["P", -2.89, -0.09, -2.89], ["P", -0.04, 2.88, 2.92], ["P", 2.92, 2.88, -0.05], ["P", 2.91, -0.08, 2.9], ["P", -2.92, 0.0, 2.93], ["P", -0.02, -2.94, -2.91], ["P", 0.04, -2.94, 2.92], ["P", -2.91, -2.95, -0.03], ["P", 2.93, 0.0, -2.92], ["P", 2.92, -2.94, 0.03]]}}}, "notes": {"on all the methods": ["Charges from 0 to −2 were calculated, in a supercell of 54 atoms whose images lie 12.5 Å apart. There, at one mean-value k-point, away from Γ, VASP relaxed 21 defect structures with PBEsol, and then, with r²SCAN+rVV10, the best at each charge that the defect held. A relaxation stops, often at its first step in the second functional, once it is predicted to gain under 4 meV more in the first or 8 meV in the second (16 after its first step), and that gain is counted. One that runs out of steps may have up to 50 meV left. The size correction (after Kumagai and Oba) uses a static permittivity of 12.5. Of the structures in PBEsol, 12 began from random distortions, at charges of 0, −1 and −2. Where PBEsol left other forms near the best there, the lowest few were relaxed in r²SCAN+rVV10 too. That stage found no clearly lower state that is counted.", "Only the nearest neighbours are listed, so longer bonds may be left out.", "Every value leaves out spin–orbit coupling, which in r²SCAN+rVV10 narrows the host's gap by 0.03 eV (3%).", "The host was relaxed with its symmetry kept. On a coarser k-mesh that both codes took, VASP's gap with the supercell's PAW files differs from our DFT code's in HSE06 by −0.004 eV (−0.2%), and in DD-RSH-CAM by −0.016 eV (−1.1%).", "DD-RSH-CAM's share of exact exchange comes from the electronic permittivity in r²SCAN, and wasn't made self-consistent. Fitted to the screening in the random-phase approximation on r²SCAN's bands, its inverse range is 1.20 Å⁻¹.", "The search can still miss a lower structure. In 91 settled defects of a random sample, twelve further random starting structures at each charge that they held lowered the least energy at some Fermi level by over 0.1 eV in 11, in r²SCAN's first supercell. The median of those falls was 0.4 eV (17% of the gap), and the largest 1.9 eV. Counting unstable charges too, 27 of 424 states fell by over 0.1 eV. This record's values include no such further random structures.", "To scale any error here, 0.1 eV is 7.1% of this crystal's gap in HSE06. The tests and other runs of ours that the methods' notes cite mostly used earlier builds of the programs."], "on r²SCAN+rVV10": ["Aligned by the mean electrostatic potential, HSE06's valence-band top lies 0.24 eV below r²SCAN+rVV10's, and its conduction-band bottom 0.11 eV above r²SCAN+rVV10's, whose gap is 1.07 eV with the supercell's settings. Unless it is said below, a deep level stays put while those edges move, so its depth changes by that edge's shift.", "With r²SCAN+rVV10, VASP also relaxed the states that are stable or nearly so in a larger supercell, of 128 atoms whose images lie 16.6 Å apart, and corrected them likewise. That changed their energies by +0.13 eV at 0, +0.18 eV at −1 and −0.01 eV at −2. In that cell they and the perfect crystal were last relaxed with four k-points in place of one, which by itself changed their energies by up to 0.10 eV, except that a state with a trapped or a widely spread carrier kept one, and takes that change from a state without it. The results include those changes, while the structures and the relaxation that follows a capture are the first cell's. Any other charge takes the change of the nearest one that was repeated. Counting from the valence-band top, the first cell alone gave (0/−1) at 0.06 eV; (−1/−2) at 0.86 eV. A still larger cell might move (−1/−2) and the formation energy by up to as much again, either way.", "At a charge of 0 the hole has a wide orbital made of the band's own states, so that hole's energy is counted from the valence-band top, and moves with it from r²SCAN to HSE06.", "At a charge of −2, it has 4 In at 2.24 Å, where P had 4 In at 2.55 Å. At a charge of −1, with one unpaired electron and 45% of the atoms' spin on one B and two P, it has 4 In at 2.25 to 2.30 Å, where P had 4 In at 2.55 Å. At a charge of 0, with two unpaired electrons, it has 4 In at 2.28 to 2.35 Å, where P had 4 In at 2.55 Å.", "At a charge of −1 the defect can capture an electron from the conduction-band bottom, which frees 0.75 eV. The atoms then move, by 1.9 amu^½ Å in mass-weighted distance, and give 0.16 eV to phonons, so the emission peaks at 0.58 eV. Of that relaxation, 0.06 eV is the correction for the cell's size, mostly for the ions' polarisation beyond it. The motion and its forces are only those within the cell. By the forces that set off that motion, the phonons' mean energy is 34 meV, and so the Huang–Rhys factor is 4.8. That makes the band 0.17 eV wide at half its height in the cold, and 0.23 eV at 300 K. The two states' parabolas cross 0.52 eV up, which is the classical barrier to capture without light. Any error in HSE06's gap passes into these energies. Stiff modes rule the phonons' mean energy, so the Huang–Rhys factor is a lower bound. In our tests of an earlier version of this method in GaN, emission peaks were 0.15 to 0.9 eV too low, or 4 to 26% of its gap.", "The spin isn't settled, since in the first supercell, with no unpaired electrons the charge of 0 lies only about 0.10 eV higher than with two. No run was made at a positive charge, since the search stops where PBEsol shows no level of the defect's own for more holes, so such a state isn't ruled out.", "These further numbers aren't settled. At a charge of −1 the search for a trapped hole found one that is bound by 0.81 eV, but only 19% of it lies on its leading atom. The distortion that traps the hole costs 0.22 eV, so that its light would peak at 0.39 eV.", "The level (0/−1) is probably shallow, since nearly all of its depth is the correction for the cell's size.", "The chemical potentials rest on energies at 0 K in r²SCAN+rVV10, by our DFT code, of the elements, the host and any competing phases, each relaxed within its symmetry and searched for lower magnetic states in small cells. Those phases were picked from lists of known and predicted crystals by earlier calculations and learned potentials' estimates, so one may have been missed. Unmeasured cells that seem to be only the host with a little of the guest weren't counted."], "on HSE06": ["Our DFT code then relaxed the perfect cell and four of the defect's structures in HSE06, on the same lattice but without dispersion forces. The perfect cell's atoms hardly moved. The valence-band top is the perfect cell's highest level, moved by HSE06's step from its k-point to the true top, and the gap of 1.4 eV is HSE06's by our DFT code.", "At each structure's end our DFT code searched for a lower electronic state, with the net spin free. The atoms were held in that search, so it can miss a state that is lower only once they have moved. For the states that count it found none more than 0.03 eV lower.", "With r²SCAN+rVV10, VASP also relaxed the states that are stable or nearly so in a larger supercell, of 128 atoms whose images lie 16.6 Å apart, and corrected them likewise. That changed their energies by +0.13 eV at 0, +0.18 eV at −1 and −0.01 eV at −2. In that cell they and the perfect crystal were last relaxed with four k-points in place of one, which by itself changed their energies by up to 0.10 eV, except that a state with a trapped or a widely spread carrier kept one, and takes that change from a state without it. HSE06 wasn't run in that cell, and its energies at those charges are given the same changes. A still larger cell might move a level by up to as much again, either way. Any other charge takes the change of the nearest one that was repeated.", "As the Fermi level rises through the gap, the defect's charge goes from 0 to −1, then −2. (0/−1) lies 0.31 eV above the valence-band top and 1.10 eV below the conduction-band bottom. (−1/−2) lies 0.58 eV above the valence-band top and 0.84 eV below the conduction-band bottom. No positive state was found to be stable in the gap.", "Counting from the valence-band top, the study from r²SCAN+rVV10's energies, in the same gap, has (0/−1) at 0.11 eV; (−1/−2) at 0.67 eV.", "At a charge of −2, it has 4 In at 2.24 Å, where P had 4 In at 2.55 Å. At a charge of −1, with one unpaired electron and 59% of the atoms' spin on one B, two P and one In, it has 4 In at 2.26 to 2.32 Å, where P had 4 In at 2.55 Å. At a charge of 0, it has 4 In at 2.26 to 2.39 Å, where P had 4 In at 2.55 Å.", "The defect's own relaxation in HSE06 gained 0.06 eV at 0, 0.02 eV at −1 and 0.01 eV at −2.", "At a charge of −1 the defect can capture an electron from the conduction-band bottom, which frees 0.84 eV. The atoms then move, by 2.1 amu^½ Å in mass-weighted distance, and give 0.21 eV to phonons, so the emission peaks at 0.63 eV. Of that relaxation, 0.06 eV is the correction for the cell's size, mostly for the ions' polarisation beyond it. The motion and its forces are only those within the cell. By the forces that set off that motion, the phonons' mean energy is 35 meV, and so the Huang–Rhys factor is 6.0. That makes the band 0.20 eV wide at half its height in the cold, and 0.26 eV at 300 K. The two states' parabolas cross 0.48 eV up, which is the classical barrier to capture without light. Any error in HSE06's gap passes into these energies. Stiff modes rule the phonons' mean energy, so the Huang–Rhys factor is a lower bound. This hybrid's light, as it's calculated here, wasn't checked against measurement.", "No run was made at a positive charge, since the search stops where PBEsol shows no level of the defect's own for more holes, so such a state isn't ruled out."], "on DD-RSH-CAM": ["Our DFT code then relaxed the perfect cell and four of the defect's structures in DD-RSH-CAM, on the same lattice but without dispersion forces. The perfect cell's atoms hardly moved. The valence-band top is the perfect cell's highest level, moved by DD-RSH-CAM's step from its k-point to the true top, and the gap of 1.5 eV is DD-RSH-CAM's by our DFT code. DD-RSH-CAM's share of exact exchange falls from 100% at short range to 10% at long range, which is the inverse of the crystal's electronic permittivity, and is half way between at 0.4 Å.", "At each structure's end our DFT code searched for a lower electronic state, with the net spin free. The atoms were held in that search, so it can miss a state that is lower only once they have moved. For the states that count it found none more than 0.03 eV lower.", "With r²SCAN+rVV10, VASP also relaxed the states that are stable or nearly so in a larger supercell, of 128 atoms whose images lie 16.6 Å apart, and corrected them likewise. That changed their energies by +0.13 eV at 0, +0.18 eV at −1 and −0.01 eV at −2. In that cell they and the perfect crystal were last relaxed with four k-points in place of one, which by itself changed their energies by up to 0.10 eV, except that a state with a trapped or a widely spread carrier kept one, and takes that change from a state without it. DD-RSH-CAM wasn't run in that cell, and its energies at those charges are given the same changes. A still larger cell might move a level by up to as much again, either way. Any other charge takes the change of the nearest one that was repeated.", "As the Fermi level rises through the gap, the defect's charge goes from 0 to −1, then −2. (0/−1) lies 0.40 eV above the valence-band top and 1.05 eV below the conduction-band bottom. (−1/−2) lies 0.67 eV above the valence-band top and 0.79 eV below the conduction-band bottom. No positive state was found to be stable in the gap.", "Counting from the valence-band top, the study from r²SCAN+rVV10's energies, in HSE06's gap of 1.4 eV, has (0/−1) at 0.11 eV; (−1/−2) at 0.67 eV. That puts (0/−1) 1.31 eV and (−1/−2) 0.75 eV below HSE06's conduction-band bottom.", "At a charge of −2, it has 4 In at 2.25 Å, where P had 4 In at 2.55 Å. At a charge of −1, with one unpaired electron and 48% of the atoms' spin on one B and two P, it has 4 In at 2.26 to 2.32 Å, where P had 4 In at 2.55 Å. At a charge of 0, it has 4 In at 2.27 to 2.39 Å, where P had 4 In at 2.55 Å.", "The defect's own relaxation in DD-RSH-CAM gained 0.06 eV at 0, 0.02 eV at −1 and 0.01 eV at −2.", "At a charge of −1 the defect can capture an electron from the conduction-band bottom, which frees 0.79 eV. The atoms then move, by 2.1 amu^½ Å in mass-weighted distance, and give 0.20 eV to phonons, so the emission peaks at 0.58 eV. Of that relaxation, 0.06 eV is the correction for the cell's size, mostly for the ions' polarisation beyond it. The motion and its forces are only those within the cell. By the forces that set off that motion, the phonons' mean energy is 35 meV, and so the Huang–Rhys factor is 5.8. That makes the band 0.20 eV wide at half its height in the cold, and 0.26 eV at 300 K. The two states' parabolas cross 0.42 eV up, which is the classical barrier to capture without light. Any error in DD-RSH-CAM's gap passes into these energies. Stiff modes rule the phonons' mean energy, so the Huang–Rhys factor is a lower bound. This hybrid's light, as it's calculated here, wasn't checked against measurement.", "No run was made at a positive charge, since the search stops where PBEsol shows no level of the defect's own for more holes, so such a state isn't ruled out."]}, "run_times": ["HSE06 single point, with a search for lower states, in our DFT code, 2 runs (54 atoms): 8 to 10 s each on one H200.", "HSE06 relaxation, with a search for lower states, in our DFT code, 5 runs (54 atoms): 11 to 33 s each on one H200.", "HSE06 band edges of the host in our DFT code (2 atoms): 5 s on 16 vCPUs (AMD EPYC).", "DD-RSH-CAM single point, with a search for lower states, in our DFT code, 2 runs (54 atoms): 12 to 14 s each on one H200.", "DD-RSH-CAM relaxation, with a search for lower states, in our DFT code, 5 runs (54 atoms): 10 to 33 s each on one H200.", "DD-RSH-CAM band edges of the host in our DFT code (2 atoms): 6 s on 16 vCPUs (AMD EPYC).", "HSE06 single point of a reference in our DFT code, 2 runs (4 to 12 atoms): 9 to 18 s each on 8 vCPUs (AMD EPYC).", "r²SCAN+rVV10 single point, with a search for lower states, in our DFT code, 4 runs (54 atoms): 31 to 115 s each on 8 vCPUs (AMD EPYC, Intel Xeon).", "r²SCAN+rVV10 single point of a reference in our DFT code, 2 runs (4 to 12 atoms): 3 to 5 s each on 8 vCPUs (AMD EPYC).", "G₀W₀ of the host in our DFT code (2 atoms): 5 s on 16 vCPUs (AMD EPYC).", "G₀W₀ of a doped supercell in our DFT code (54 atoms): 259 s on 16 vCPUs (AMD EPYC)."]}